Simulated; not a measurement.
{"material": "A free film of monoclinic (P2₁/c) Hf0.5Zr0.5O2 with (-111) faces, 10 layers of cations thick, at its crystal's own lattice, bare", "series": ["A free film of monoclinic (P2₁/c) Hf0.5Zr0.5O2 with (-111) faces, at its crystal's own lattice, bare. What changes is the thickness.", "A free film of a compound in the phase monoclinic (P2₁/c) with (-111) faces, 10 layers of cations thick, at its crystal's own lattice, bare. What changes is the compound.", "A free film of Hf0.5Zr0.5O2 with faces that come from the fluorite cube's {111}, 10 layers of cations thick, at its crystal's own lattice, bare. What changes is the phase and its face."], "method": "Plane-wave PAW DFT in VASP 6.6.1, with static nuclei and a 600 eV cutoff, on a neutral periodic film of Zr20Hf20O80 with 14 Å of vacuum and a dipole correction. It was cut from the crystal's r²SCAN+rVV10 structure (indexed on a cell of 5.107, 5.209 and 5.268 Å at 90.0°, 99.2° and 90.0°), with a face of 6.726 × 7.295 Å at 63.6°. Hf and Zr fill alternate planes, which cross the film. Energies are on a 1×2 k-mesh that is shifted off Γ. Levels are on a 2×2 one with Γ, which can miss a band's edge, and so are HSE06's energies, as differences from r²SCAN+rVV10's. One-shot HSE06 is HSE06's energy and levels on r²SCAN+rVV10's orbitals, without self-consistency. There is no vibrational energy, substrate or electrode. The learned potential PET-MAD, with an electrostatic term of ours, relaxed 512 arrangements of a face on 1 cut between the layers of cations, with the inside held, and then 10 whole films. It also relaxed 3 starts made from the forms that like films take at another thickness or strain, in a smaller cell or in a like compound, or from its own with Hf and Zr exchanged. With steps from PET-MAD, r²SCAN+rVV10 relaxed 1 structure. No larger cell was searched, and no other phase unless this film or a like one fell into it. Every atom was free, with no symmetry. The other functionals' values are single points on that structure and on its crystal's. By our own marks, a film keeps its phase if at most a twentieth of its middle layers' bonds break, as few are new, and as vectors they lie within 0.42 Å of the crystal's on average. A bond that moves by over 1.2 Å counts as broken.", "known_errors": ["r²SCAN+rVV10's bare surface energies, as means over Wulff shapes, against 17 measured on oxides, nearly all by calorimetry on powders: 28% off on average (our mark is 25%), and 7 are too large in size; the changes between them are 79% off (mark 50%), and 37 of 49 go the right way. This missed our marks. The measurements disagree too: monoclinic ZrO2 has 3.45 J/m² by its heat of solution (Radha et al., 2009), and 1.93 by that of adsorbing water (Drazin and Castro, 2015).", "r²SCAN+rVV10's shifts of the outer atoms, against 18 from diffraction on TiO2, Al2O3, MgO and ZnO: 64% off on average (our mark is 40%), and 12 are too large in size; 16 of 18 have the right sign. This missed our marks.", "The crystals' ionisation energies in HSE06, one-shot or self-consistent, against 9 from photoemission on oxides and GaN: 7% off on average (our mark is 10%), and 3 are too large in size; the changes between them are 71% off (mark 50%), and 24 of 27 go the right way. This missed our marks.", "A search with twice the effort, from another seed, found a lower form, by over 0.02 J/m², in 0 of 40 bare films that keep their phase. The largest gain was 0.00 J/m², or 0% of their mean surface energy.", "The records give the forms so found, but a film with no such start may have missed as much.", "In PBEsol, Quantum ESPRESSO's energies for each area differ from VASP's by 1.1% on average, in 82 of our bare films.", "On average over the 306 of our bare Hf0.5Zr0.5O2 films that had both, one-shot HSE06 differs from self-consistent HSE06 by 0.2% in the energy for each area, +0.05 eV (+0.6%) in the ionisation energy and +0.13 eV (+2.4%) in the gap."], "thickness_at_the_crystal's_density_nm": 3.15, "r²SCAN+rVV10_phase": "Of the 134 bonds that its middle has as cut, it has broken 0, and it has made 0 new. As vectors they lie 0.01 Å from the crystal's. The coordination there is 6.7. So it keeps its phase.", "energies": {"about": "The film's energy over that of its crystal, for the area of its two faces, so it's their mean.", "surface_energy_J_per_m2": {"r²SCAN+rVV10": 1.427, "r²SCAN": 1.193, "PBEsol": 1.124, "LDA": 1.339, "one-shot HSE06": 1.078, "spread_as_percent_of_the_main_value": 24}, "the_compound's_usual_phase": "monoclinic (P2₁/c)", "the_film's_energy_over_that_phase's_crystal_meV_per_cation": {"r²SCAN+rVV10": 195.8, "r²SCAN": 163.7, "PBEsol": 154.2, "LDA": 183.7, "one-shot HSE06": 148.0}}, "r²SCAN+rVV10_stress": {"about": "The film's stress beyond its crystal's, as the mean of its two faces. It's positive where a face would shrink, and x is along the cell's first axis.", "surface_stress_N_per_m": {"xx": 3.75, "yy": 2.27, "xy": 0.13}}, "levels_eV": {"the_top's_vacuum_over_the_bottom's": {"r²SCAN+rVV10": -0.05, "r²SCAN": -0.05, "PBEsol": -0.04, "LDA": -0.05}, "about_the_edges": "Against the vacuum beside each face. The film's own edges are its last filled and first empty levels, wherever in the film they lie. The crystal's edges are those of the bulk, placed by the mean potential at the middle layers' cations, so they leave out surface states and confinement.", "the_film's_own_edges": {"r²SCAN+rVV10": {"top": {"ionisation_energy": 6.79, "electron_affinity": 2.91}, "bottom": {"ionisation_energy": 6.84, "electron_affinity": 2.96}, "gap": 3.88}, "one-shot HSE06": {"top": {"ionisation_energy": 7.54, "electron_affinity": 2.46}, "bottom": {"ionisation_energy": 7.59, "electron_affinity": 2.51}, "gap": 5.08}}, "the_crystal's_edges": {"r²SCAN+rVV10": {"top": {"ionisation_energy": 7.2, "electron_affinity": 2.93}, "bottom": {"ionisation_energy": 7.25, "electron_affinity": 2.98}, "gap": 4.27}, "one-shot HSE06": {"top": {"ionisation_energy": 7.93, "electron_affinity": 2.48}, "bottom": {"ionisation_energy": 7.98, "electron_affinity": 2.53}, "gap": 5.44}}}, "r²SCAN+rVV10_structure": {"about": "Coordinations are Hoppe's effective ones, with their weighted bond lengths. An anion's charge is Bader's, with its hydrogens'. A face's anions are those down to 1.2 Å under its outer layer of cations.", "space_group_within_0.05_A": "P1", "its_cut_leaves_two_like_faces": true, "the_crystal": {"coordination": 6.7, "bond_A": 2.134, "bader_charge_e": 2.67, "anions": ["4 O on 3 cations at 2.09 Å, -1.31 e", "4 O on 4 cations at 2.20 Å, -1.36 e"]}, "layers_of_cations_from_the_top": {"coordination": [5.8, 6.8, 6.7, 6.7, 6.7, 6.7, 6.7, 6.7, 6.8, 5.8], "bond_A": [2.114, 2.134, 2.133, 2.134, 2.134, 2.134, 2.134, 2.134, 2.134, 2.115], "bader_charge_e": [2.63, 2.67, 2.66, 2.67, 2.66, 2.67, 2.67, 2.66, 2.67, 2.63]}, "spacings_between_them_A": [3.165, 3.15, 3.149, 3.148, 3.147, 3.148, 3.149, 3.15, 3.16], "their_changes_from_the_crystal's_percent": [0.6, 0.1, 0.1, 0.0, 0.0, 0.0, 0.1, 0.1, 0.4], "each_face's_anions_and_any_foreign_ones_inside": {"top": ["1 O on 2 cations at 1.97 Å, -1.20 e", "4 O on 3 cations at 2.14 Å, -1.33 e", "2 O on 4 cations at 2.19 Å, -1.36 e"], "bottom": ["1 O on 2 cations at 1.98 Å, -1.21 e", "4 O on 3 cations at 2.14 Å, -1.33 e", "2 O on 4 cations at 2.19 Å, -1.36 e"]}, "cell_A": [[6.726, 0.0, 0.0], [3.239, 6.537, 0.0], [0.0, 0.0, 44.8]], "fractional_positions": {"O": "0.2465 0.3930 0.8440; 0.6288 0.5258 0.8344; 0.1547 0.0420 0.8319; 0.8642 0.7026 0.8230; 0.5963 0.0665 0.8183; 0.2681 0.7138 0.8006; 0.8242 0.2376 0.7959; 0.1753 0.3642 0.7881; 0.5644 0.7781 0.7742; 0.9254 0.8913 0.7658; 0.4762 0.4177 0.7606; 0.1671 0.0621 0.7504; 0.8883 0.4402 0.7403; 0.5697 0.0867 0.7311; 0.1287 0.6135 0.7266; 0.4888 0.7309 0.7183; 0.8712 0.1325 0.7032; 0.2294 0.2611 0.6951; 0.7850 0.7860 0.6901; 0.4722 0.4315 0.6805; 0.1951 0.8052 0.6700; 0.8738 0.4555 0.6608; 0.4357 0.9784 0.6565; 0.7885 0.1029 0.6477; 0.1783 0.4969 0.6329; 0.5347 0.6264 0.6248; 0.0902 0.1521 0.6199; 0.7780 0.7972 0.6105; 0.5000 0.1710 0.5994; 0.1792 0.8212 0.5906; 0.7410 0.3445 0.5861; 0.0934 0.4696 0.5774; 0.4842 0.8615 0.5627; 0.8402 0.9919 0.5545; 0.3957 0.5176 0.5496; 0.0835 0.1627 0.5403; 0.8054 0.5363 0.5290; 0.4846 0.1866 0.5204; 0.0465 0.7099 0.5159; 0.3987 0.8353 0.5071; 0.7900 0.2263 0.4924; 0.1458 0.3572 0.4843; 0.7013 0.8829 0.4793; 0.3894 0.5280 0.4701; 0.1112 0.9015 0.4588; 0.7903 0.5519 0.4501; 0.3521 0.0752 0.4456; 0.7042 0.2006 0.4369; 0.0957 0.5918 0.4222; 0.4514 0.7226 0.4140; 0.0069 0.2481 0.4090; 0.6948 0.8933 0.3998; 0.4167 0.2669 0.3885; 0.0959 0.9171 0.3798; 0.6577 0.4406 0.3754; 0.0101 0.5655 0.3667; 0.4009 0.9575 0.3519; 0.7570 0.0880 0.3436; 0.3125 0.6134 0.3388; 0.0001 0.2586 0.3293; 0.7227 0.6319 0.3184; 0.4013 0.2827 0.3096; 0.9632 0.8055 0.3050; 0.3167 0.9304 0.2963; 0.7023 0.3276 0.2814; 0.0644 0.4526 0.2735; 0.6167 0.9811 0.2684; 0.3077 0.6233 0.2591; 0.0279 0.0006 0.2485; 0.7102 0.6500 0.2391; 0.2679 0.1743 0.2343; 0.6233 0.2863 0.2256; 0.0180 0.6901 0.2116; 0.3688 0.8265 0.2038; 0.9207 0.3523 0.1993; 0.6031 0.9932 0.1829; 0.3349 0.3536 0.1750; 0.0268 0.0265 0.1682; 0.5671 0.5363 0.1660; 0.9422 0.6662 0.1560", "Hf": "0.9905 0.3799 0.8237; 0.9460 0.9335 0.8115; 0.2876 0.7497 0.7536; 0.2440 0.3023 0.7438; 0.5896 0.1214 0.6833; 0.5486 0.6708 0.6735; 0.8944 0.4867 0.6129; 0.8538 0.0367 0.6033; 0.1997 0.8524 0.5427; 0.1590 0.4022 0.5331; 0.5054 0.2176 0.4724; 0.4647 0.7676 0.4629; 0.8109 0.5829 0.4022; 0.7704 0.1326 0.3925; 0.1173 0.9480 0.3317; 0.0755 0.4985 0.3224; 0.4214 0.3145 0.2619; 0.3847 0.8604 0.2514; 0.7333 0.6796 0.1884; 0.6859 0.2383 0.1820", "Zr": "0.5069 0.8246 0.8183; 0.4536 0.3836 0.8125; 0.8045 0.2069 0.7483; 0.7688 0.7511 0.7378; 0.1147 0.5685 0.6773; 0.0723 0.1183 0.6681; 0.4196 0.9349 0.6072; 0.3788 0.4841 0.5976; 0.7250 0.3000 0.5368; 0.6842 0.8494 0.5274; 0.0309 0.6654 0.4666; 0.9897 0.2147 0.4571; 0.3361 0.0308 0.3963; 0.2954 0.5803 0.3869; 0.6417 0.3959 0.3261; 0.6002 0.9449 0.3165; 0.9472 0.7637 0.2557; 0.9040 0.3157 0.2464; 0.2455 0.1303 0.1878; 0.1971 0.6806 0.1753"}}, "run_times": ["a crystal's r²SCAN+rVV10 relaxation in VASP, with steps from PET-MAD (12 atoms): 255 s on 16 vCPUs (AMD EPYC).", "a search of the faces with the learned potential PET-MAD, 2 runs (120 atoms): 289 to 358 s each on 16 vCPUs (Intel Xeon).", "a film's r²SCAN+rVV10 relaxation in VASP, with steps from PET-MAD, 2 runs (120 atoms): 1,503 to 3,661 s each on 32 vCPUs (AMD EPYC).", "relaxations with the learned potential PET-MAD (120 atoms): 105 s on 8 vCPUs (AMD EPYC).", "a film's single points in VASP, in r²SCAN+rVV10, r²SCAN, PBEsol and the LDA, with Bader's charges by critic2 (120 atoms): 2,681 s on 32 vCPUs (AMD EPYC).", "a film's one-shot HSE06 single point in VASP, after one in r²SCAN+rVV10 (120 atoms): 5,224 s on 32 vCPUs (Intel Xeon).", "a crystal's single points in VASP, in r²SCAN+rVV10, r²SCAN, PBEsol and the LDA, with Bader's charges by critic2 (12 atoms): 233 s on 8 vCPUs (AMD EPYC).", "a crystal's one-shot HSE06 single point in VASP, after one in r²SCAN+rVV10, 2 runs (12 atoms): 210 to 269 s each on 8 vCPUs (AMD EPYC).", "a crystal's single points in VASP, in r²SCAN+rVV10, r²SCAN, PBEsol and the LDA, with Bader's charges by critic2 (12 atoms): 322 s on 16 vCPUs (AMD EPYC)."]}